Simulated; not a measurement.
{"formula": "Ba2MgIn7", "space_group": "P-4m2", "property": "surface energy and work function", "of": {"face": "(1 0 0)", "terminations": ["BaIn4, with BaMgIn3 at 2.46 Å beneath it as cut", "BaMgIn3, with BaIn4 at 2.45 Å beneath it as cut"]}, "method": {"name": "r²SCAN on a slab", "program": "dft", "known_error": "In our r²SCAN tests, work functions were 0.2 eV too low on average and up to 0.7 (37 faces of 16 crystals), and five elements' mean surface energies within 21% of measurement; compounds' are untested."}, "notes": ["The surface stress is rough: in our test on one face of a metal, it went from 0.8 to 1.9 N/m with the mesh and the thickness.", "The cut breaks 18.1 Ba–In (3.73 to 3.98 Å), 8.2 In–In (2.96 to 3.47 Å), 4.9 Mg–In (2.96 to 3.47 Å) and 1.6 Ba–Mg (3.98 Å) bonds per nm², for the two new faces together.", "The slab's two sides differ, so its energy and stress are their means, and any pair of numbers is in the order of the terminations.", "The slab is bare and stoichiometric. A learned potential (PET-OMat) chose its cut and starting positions, from which r²SCAN relaxed it, with its middle held. A reconstruction may have been missed, and no other thickness was tried."], "structure": {"cell": {"a": 4.91, "c": 12.354}, "sites": [["Ba", "2g", 0, 0.5, 0.2531], ["Mg", "1a", 0, 0, 0], ["In", "1b", 0.5, 0.5, 0], ["In", "1c", 0.5, 0.5, 0.5], ["In", "1d", 0, 0, 0.5], ["In", "2g", 0, 0.5, 0.6359], ["In", "2g", 0, 0.5, 0.8661]], "relaxed_in": "r²SCAN", "starting_structure": "a calculated one from the Alexandria database", "slab": {"atoms": 30, "thickness_A": 14.7, "surface_cell": {"a": 4.91, "b": 12.35, "gamma": 90.0}}}, "values": {"mean_surface_energy_J_per_m2": 0.63, "work_function_eV": [3.72, 3.61], "mean_tensile_surface_stress_averaged_over_directions_N_per_m": 1.2, "outer_atoms_move_out_from_slab_middle_A": [{"Ba": -0.03, "In": {"least": 0.01, "greatest": 0.25}}, {"Ba": -0.05, "Mg": 0.04, "In": {"least": 0.12, "greatest": 0.25}}]}, "ground_state": {"method": "r²SCAN", "program": "dft", "energy_above_hull_meV_per_atom": 2, "magnetic_order": "none"}, "run_times": {"this_property": ["The learned potential PET-OMat, first guess at the structure, which DFT may not use (10 atoms): 11 s on 4 vCPUs (Intel Xeon).", "The learned potential PET-OMat, screening and relaxations of candidate slabs, 3 runs (at most 112 atoms): from 28 s (1 face) to 3.6 min (12 faces) on 16 vCPUs (Intel Xeon), summing to 4.6 min.", "r²SCAN relaxation in a fixed cell, 4 runs (cell with vacuum): from 12 s (10 atoms, 64 k-points, 5 steps) to 95 s (40 atoms, 18 k-points, 6 steps) on 16 vCPUs (AMD EPYC), summing to 3.0 min.", "r²SCAN single point, 7 runs: from 16 s (10 atoms, 726 k-points) to 67 s (40 atoms, 32 k-points, cell with vacuum) on 16 vCPUs, summing to 4.5 min.", "r²SCAN single point (10 atoms, 121 k-points, cell with vacuum): 45 s on 4 vCPUs (Intel Xeon).", "Together these used 3.3 vCPU-hours.", "These runs were for 4 cuts of its faces together."]}}